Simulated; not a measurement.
{"material": "amorphous Zn₀.₆Sc₀.₄O₁.₂ on GaN", "family": "amorphous insulators on GaN and silicon carbide", "design": {"channel": "GaN", "host": "Zn", "guest": "Sc", "share": 0.4, "nitrogen": 0}, "what": "one periodic stack of amorphous Zn₀.₆Sc₀.₄O₁.₂ and GaN(0001), with two interfaces", "formula": "Ga120Sc24Zn36H18N120O81", "method": "Quenched from the melt with the learned potential PET-MAD, and partly relaxed in r²SCAN with the channel's inner planes held. The barriers use this stack's line-up, HSE06 edges for the channel, and dielectric-dependent PBE0 edges for the vibrating glass. The channel is two mirrored halves, whose backs are capped with hydrogen and face each other across a gap.", "check_against_measurements": {"summary": "Barriers for holes were compared with 18 photoemission values from three groups, mostly of simple oxides on GaN. A change of insulator within one group's values was 0.63 eV off, against 1.03 eV for predicting no change, but among the metal oxides alone it was hardly better than predicting no change. Barriers for electrons failed the same check (1.6 eV off, no better than no change), and oxynitrides, the interface's own dipole and the other properties are unchecked.", "properties": {"barrier for holes": {"bar": "missed, with an error in a change of 0.63 eV, where 0.5 was allowed and predicting no change gives 1.03", "least_change_taken_as_resolved": "0.65 eV"}}, "failed": {"barrier for electrons": "an error in a change of 1.63 eV, against a bar of 0.50 and 1.60 for predicting no change"}}, "known_limit": "Against 12 measured cases on GaN and SiC, ten of this method's conduction edges were within about 0.8 eV, as often high as low. MgO's was about 3 eV too low, and that of an oxide of Al and Ti 1.5 eV too high. So a change in the barrier for electrons between insulators was no better than predicting none.", "caveats": ["By our own rule, a cell is partly crystallised if its cations' strongest Bragg peak is over half a perfect crystal's. Glassy ones have 0.15 to 0.4 of it, and some lie between.", "The hybrid's gaps of these glasses can miss those of real films by about 2 eV either way. Silica's is 9.9 eV against a measured 8.9 (Afanas'ev and Stesmans, 2000), and MgO's barriers on GaN are 2.3 eV for holes and 0.1 for electrons, against a measured 1.2 and 2.8 (Supardan and colleagues, 2019)."], "against_photoemission": "This very pair wasn't compared. In the check's ZnO on GaN, the barrier for holes is 0.71 eV below one group's measured value. This design may miss by another amount.", "quench_ps": 14.1, "partly_crystallised": false, "strongest_bragg_peak_of_the_cations": 0.284, "barriers_ev": {"electrons": 0.733, "holes": 0.493}, "r2scan_gap_at_one_k_point_ev": 1.998, "largest_force_left_ev_angstrom": 0.099, "structure_from_learned_potential": {"lattice_angstrom": [[9.567, 5.524, 0.0], [-9.567, 5.524, 0.0], [0.0, 0.0, 48.922]], "sites_fractional": [["Ga", 0.0039, 0.5011, 0.5726], ["Ga", 0.1714, 0.8354, 0.5751], ["Ga", 0.0072, 0.9997, 0.5734], ["Ga", 0.1708, 0.3316, 0.5725], ["Ga", 0.336, 0.6653, 0.5731], ["Ga", 0.3372, 0.1659, 0.5748], ["Ga", 0.5049, 0.501, 0.5736], ["Ga", 0.6697, 0.8314, 0.5717], ["Ga", 0.5046, 0.001, 0.5734], ["Ga", 0.6692, 0.3322, 0.5747], ["Ga", 0.8372, 0.6678, 0.5743], ["Ga", 0.8359, 0.1671, 0.5725], ["N", 0.1707, 0.6693, 0.5607], ["N", 0.3368, 0.0002, 0.561], ["N", 0.1719, 0.1658, 0.5603], ["N", 0.3372, 0.4994, 0.5603], ["N", 0.5027, 0.8332, 0.5601], ["N", 0.5027, 0.3325, 0.5612], ["N", 0.671, 0.6655, 0.56], ["N", 0.8385, 0.9999, 0.5605], ["N", 0.6696, 0.1677, 0.5603], ["N", 0.8348, 0.4998, 0.5609], ["N", 0.0041, 0.832, 0.5608], ["N", 0.004, 0.3337, 0.56], ["Ga", 0.1673, 0.6676, 0.5207], ["Ga", 0.3334, 1.0, 0.5209], ["Ga", 0.1676, 0.1664, 0.5205], ["Ga", 0.3341, 0.5001, 0.5204], ["Ga", 0.5001, 0.8334, 0.5203], ["Ga", 0.5002, 0.3329, 0.521], ["Ga", 0.6673, 0.666, 0.5203], ["Ga", 0.8344, 0.0002, 0.5204], ["Ga", 0.6668, 0.1671, 0.5205], ["Ga", 0.833, 0.4998, 0.5208], ["Ga", 0.0006, 0.8328, 0.5208], ["Ga", 0.0006, 0.3335, 0.5202], ["N", 0.0, 0.5, 0.5073], ["N", 0.1667, 0.8333, 0.5073], ["N", 0.0, 0.0, 0.5073], ["N", 0.1667, 0.3333, 0.5073], ["N", 0.3333, 0.6667, 0.5073], ["N", 0.3333, 0.1667, 0.5073], ["N", 0.5, 0.5, 0.5073], ["N", 0.6667, 0.8333, 0.5073], ["N", 0.5, 0.0, 0.5073], ["N", 0.6667, 0.3333, 0.5073], ["N", 0.8333, 0.6667, 0.5073], ["N", 0.8333, 0.1667, 0.5073], ["Ga", 0.0, 0.5, 0.4673], ["Ga", 0.1667, 0.8333, 0.4673], ["Ga", 0.0, 0.0, 0.4673], ["Ga", 0.1667, 0.3333, 0.4673], ["Ga", 0.3333, 0.6667, 0.4673], ["Ga", 0.3333, 0.1667, 0.4673], ["Ga", 0.5, 0.5, 0.4673], ["Ga", 0.6667, 0.8333, 0.4673], ["Ga", 0.5, 0.0, 0.4673], ["Ga", 0.6667, 0.3333, 0.4673], ["Ga", 0.8333, 0.6667, 0.4673], ["Ga", 0.8333, 0.1667, 0.4673], ["N", 0.1667, 0.6667, 0.4543], ["N", 0.3333, 1.0, 0.4543], ["N", 0.1667, 0.1667, 0.4543], ["N", 0.3333, 0.5, 0.4543], ["N", 0.5, 0.8333, 0.4543], ["N", 0.5, 0.3333, 0.4543], ["N", 0.6667, 0.6667, 0.4543], ["N", 0.8333, 1.0, 0.4543], ["N", 0.6667, 0.1667, 0.4543], ["N", 0.8333, 0.5, 0.4543], ["N", 0.0, 0.8333, 0.4543], ["N", 1.0, 0.3333, 0.4543], ["Ga", 0.1667, 0.6667, 0.4143], ["Ga", 0.3333, 1.0, 0.4143], ["Ga", 0.1667, 0.1667, 0.4143], ["Ga", 0.3333, 0.5, 0.4143], ["Ga", 0.5, 0.8333, 0.4143], ["Ga", 0.5, 0.3333, 0.4143], ["Ga", 0.6667, 0.6667, 0.4143], ["Ga", 0.8333, 1.0, 0.4143], ["Ga", 0.6667, 0.1667, 0.4143], ["Ga", 0.8333, 0.5, 0.4143], ["Ga", 0.0, 0.8333, 0.4143], ["Ga", 1.0, 0.3333, 0.4143], ["N", 0.0, 0.5, 0.4012], ["N", 0.1667, 0.8333, 0.4012], ["N", 0.0, 0.0, 0.4012], ["N", 0.1667, 0.3333, 0.4012], ["N", 0.3333, 0.6667, 0.4012], ["N", 0.3333, 0.1667, 0.4012], ["N", 0.5, 0.5, 0.4012], ["N", 0.6667, 0.8333, 0.4012], ["N", 0.5, 0.0, 0.4012], ["N", 0.6667, 0.3333, 0.4012], ["N", 0.8333, 0.6667, 0.4012], ["N", 0.8333, 0.1667, 0.4012], ["Ga", 0.0, 0.5, 0.3612], ["Ga", 0.1667, 0.8333, 0.3612], ["Ga", 0.0, 0.0, 0.3612], ["Ga", 0.1667, 0.3333, 0.3612], ["Ga", 0.3333, 0.6667, 0.3612], ["Ga", 0.3333, 0.1667, 0.3612], ["Ga", 0.5, 0.5, 0.3612], ["Ga", 0.6667, 0.8333, 0.3612], ["Ga", 0.5, 0.0, 0.3612], ["Ga", 0.6667, 0.3333, 0.3612], ["Ga", 0.8333, 0.6667, 0.3612], ["Ga", 0.8333, 0.1667, 0.3612], ["N", 0.1667, 0.6667, 0.3481], ["N", 0.3333, 1.0, 0.3481], ["N", 0.1667, 0.1667, 0.3481], ["N", 0.3333, 0.5, 0.3481], ["N", 0.5, 0.8333, 0.3481], ["N", 0.5, 0.3333, 0.3481], ["N", 0.6667, 0.6667, 0.3481], ["N", 0.8333, 1.0, 0.3481], ["N", 0.6667, 0.1667, 0.3481], ["N", 0.8333, 0.5, 0.3481], ["N", 0.0, 0.8333, 0.3481], ["N", 1.0, 0.3333, 0.3481], ["H", 0.3333, 1.0, 0.3272], ["H", 0.1667, 0.1667, 0.3272], ["H", 0.3333, 0.5, 0.3272], ["H", 0.5, 0.8333, 0.3272], ["H", 0.6667, 0.6667, 0.3272], ["H", 0.6667, 0.1667, 0.3272], ["H", 0.8333, 0.5, 0.3272], ["H", 0.0, 0.8333, 0.3272], ["H", 1.0, 0.3333, 0.3272], ["Ga", 0.9975, 0.5043, 0.9989], ["Ga", 0.1655, 0.8338, 0.9992], ["Ga", 0.0004, 0.9999, 0.999], ["Ga", 0.1669, 0.3352, 0.0018], ["Ga", 0.3323, 0.6694, 0.9984], ["Ga", 0.3288, 0.1676, 0.9999], ["Ga", 0.4991, 0.5011, 0.0069], ["Ga", 0.6642, 0.8335, 0.9967], ["Ga", 0.4971, 0.9981, 0.9987], ["Ga", 0.6653, 0.3346, 0.0003], ["Ga", 0.8334, 0.6667, 0.9969], ["Ga", 0.8327, 0.1671, 0.0069], ["N", 0.1654, 0.6668, 0.013], ["N", 0.3327, 0.0022, 0.0128], ["N", 0.1634, 0.1663, 0.0136], ["N", 0.3341, 0.505, 0.014], ["N", 0.5008, 0.8341, 0.0121], ["N", 0.4976, 0.3328, 0.0138], ["N", 0.668, 0.6687, 0.0122], ["N", 0.8321, 0.9989, 0.0127], ["N", 0.6639, 0.1658, 0.013], ["N", 0.8304, 0.5012, 0.0128], ["N", 0.9971, 0.832, 0.0124], ["N", 0.9984, 0.3368, 0.0133], ["Ga", 0.1668, 0.6671, 0.0526], ["Ga", 0.3329, 0.9996, 0.0526], ["Ga", 0.1661, 0.1658, 0.0532], ["Ga", 0.3326, 0.5016, 0.054], ["Ga", 0.5003, 0.8333, 0.0521], ["Ga", 0.4994, 0.3317, 0.054], ["Ga", 0.6696, 0.6691, 0.053], ["Ga", 0.8334, 0.9978, 0.0533], ["Ga", 0.6643, 0.166, 0.0536], ["Ga", 0.8336, 0.5011, 0.0525], ["Ga", 0.9999, 0.8327, 0.0523], ["Ga", 0.001, 0.3358, 0.0538], ["N", 0.0, 0.5, 0.0662], ["N", 0.1667, 0.8333, 0.0662], ["N", 0.0, 0.0, 0.0662], ["N", 0.1667, 0.3333, 0.0662], ["N", 0.3333, 0.6667, 0.0662], ["N", 0.3333, 0.1667, 0.0662], ["N", 0.5, 0.5, 0.0662], ["N", 0.6667, 0.8333, 0.0662], ["N", 0.5, 0.0, 0.0662], ["N", 0.6667, 0.3333, 0.0662], ["N", 0.8333, 0.6667, 0.0662], ["N", 0.8333, 0.1667, 0.0662], ["Ga", 0.0, 0.5, 0.1062], ["Ga", 0.1667, 0.8333, 0.1062], ["Ga", 0.0, 0.0, 0.1062], ["Ga", 0.1667, 0.3333, 0.1062], ["Ga", 0.3333, 0.6667, 0.1062], ["Ga", 0.3333, 0.1667, 0.1062], ["Ga", 0.5, 0.5, 0.1062], ["Ga", 0.6667, 0.8333, 0.1062], ["Ga", 0.5, 0.0, 0.1062], ["Ga", 0.6667, 0.3333, 0.1062], ["Ga", 0.8333, 0.6667, 0.1062], ["Ga", 0.8333, 0.1667, 0.1062], ["N", 0.1667, 0.6667, 0.1193], ["N", 0.3333, 1.0, 0.1193], ["N", 0.1667, 0.1667, 0.1193], ["N", 0.3333, 0.5, 0.1193], ["N", 0.5, 0.8333, 0.1193], ["N", 0.5, 0.3333, 0.1193], ["N", 0.6667, 0.6667, 0.1193], ["N", 0.8333, 1.0, 0.1193], ["N", 0.6667, 0.1667, 0.1193], ["N", 0.8333, 0.5, 0.1193], ["N", 0.0, 0.8333, 0.1193], ["N", 1.0, 0.3333, 0.1193], ["Ga", 0.1667, 0.6667, 0.1593], ["Ga", 0.3333, 1.0, 0.1593], ["Ga", 0.1667, 0.1667, 0.1593], ["Ga", 0.3333, 0.5, 0.1593], ["Ga", 0.5, 0.8333, 0.1593], ["Ga", 0.5, 0.3333, 0.1593], ["Ga", 0.6667, 0.6667, 0.1593], ["Ga", 0.8333, 1.0, 0.1593], ["Ga", 0.6667, 0.1667, 0.1593], ["Ga", 0.8333, 0.5, 0.1593], ["Ga", 0.0, 0.8333, 0.1593], ["Ga", 1.0, 0.3333, 0.1593], ["N", 0.0, 0.5, 0.1723], ["N", 0.1667, 0.8333, 0.1723], ["N", 0.0, 0.0, 0.1723], ["N", 0.1667, 0.3333, 0.1723], ["N", 0.3333, 0.6667, 0.1723], ["N", 0.3333, 0.1667, 0.1723], ["N", 0.5, 0.5, 0.1723], ["N", 0.6667, 0.8333, 0.1723], ["N", 0.5, 0.0, 0.1723], ["N", 0.6667, 0.3333, 0.1723], ["N", 0.8333, 0.6667, 0.1723], ["N", 0.8333, 0.1667, 0.1723], ["Ga", 0.0, 0.5, 0.2124], ["Ga", 0.1667, 0.8333, 0.2124], ["Ga", 0.0, 0.0, 0.2124], ["Ga", 0.1667, 0.3333, 0.2124], ["Ga", 0.3333, 0.6667, 0.2124], ["Ga", 0.3333, 0.1667, 0.2124], ["Ga", 0.5, 0.5, 0.2124], ["Ga", 0.6667, 0.8333, 0.2124], ["Ga", 0.5, 0.0, 0.2124], ["Ga", 0.6667, 0.3333, 0.2124], ["Ga", 0.8333, 0.6667, 0.2124], ["Ga", 0.8333, 0.1667, 0.2124], ["N", 0.1667, 0.6667, 0.2254], ["N", 0.3333, 1.0, 0.2254], ["N", 0.1667, 0.1667, 0.2254], ["N", 0.3333, 0.5, 0.2254], ["N", 0.5, 0.8333, 0.2254], ["N", 0.5, 0.3333, 0.2254], ["N", 0.6667, 0.6667, 0.2254], ["N", 0.8333, 1.0, 0.2254], ["N", 0.6667, 0.1667, 0.2254], ["N", 0.8333, 0.5, 0.2254], ["N", 0.0, 0.8333, 0.2254], ["N", 1.0, 0.3333, 0.2254], ["H", 0.3333, 1.0, 0.2463], ["H", 0.1667, 0.1667, 0.2463], ["H", 0.3333, 0.5, 0.2463], ["H", 0.5, 0.8333, 0.2463], ["H", 0.6667, 0.6667, 0.2463], ["H", 0.6667, 0.1667, 0.2463], ["H", 0.8333, 0.5, 0.2463], ["H", 0.0, 0.8333, 0.2463], ["H", 1.0, 0.3333, 0.2463], ["Zn", 0.5856, 0.7223, 0.6989], ["O", 0.0274, 0.7881, 0.7358], ["Zn", 0.02, 0.6919, 0.9385], ["O", 0.5948, 0.1482, 0.7962], ["O", 0.1712, 0.3769, 0.7573], ["Zn", 0.145, 0.9796, 0.9353], ["O", 0.1004, 0.2408, 0.8577], ["O", 0.6885, 0.8343, 0.9605], ["Sc", 0.7705, 0.1106, 0.788], ["O", 0.822, 0.9793, 0.905], ["Zn", 0.1444, 0.7768, 0.7679], ["Zn", 0.1563, 0.5019, 0.9463], ["O", 0.3427, 0.7837, 0.757], ["Zn", 0.7837, 0.2509, 0.7233], ["Zn", 0.6282, 0.9092, 0.8995], ["Zn", 0.9156, 0.5701, 0.7423], ["Zn", 0.546, 0.9272, 0.8469], ["O", 0.9629, 0.9036, 0.8455], ["O", 0.62, 0.9235, 0.7794], ["O", 0.0752, 0.5727, 0.7608], ["O", 0.8404, 0.1658, 0.6103], ["O", 0.01, 0.3933, 0.8159], ["Zn", 0.355, 0.0049, 0.6324], ["Zn", 0.3319, 0.4071, 0.7826], ["O", 0.4977, 0.8363, 0.7039], ["Sc", 0.1308, 0.9605, 0.7087], ["O", 0.9378, 0.1041, 0.7726], ["Zn", 0.2685, 0.1261, 0.7692], ["O", 0.5915, 0.1122, 0.8604], ["O", 0.8182, 0.8116, 0.7779], ["Sc", 0.0209, 0.4747, 0.8938], ["O", 0.5114, 0.6762, 0.6585], ["Sc", 0.323, 0.6544, 0.6809], ["O", 0.1816, 0.3605, 0.9656], ["O", 0.4672, 0.5904, 0.765], ["Zn", 0.2605, 0.7454, 0.8792], ["Zn", 0.7199, 0.2741, 0.8885], ["O", 0.3868, 0.8872, 0.8256], ["O", 0.8262, 0.0503, 0.8236], ["O", 0.6698, 0.3304, 0.613], ["Sc", 0.8456, 0.862, 0.9381], ["O", 0.3147, 0.4006, 0.8205], ["O", 0.5474, 0.2222, 0.9053], ["O", 0.1388, 0.1293, 0.912], ["O", 0.6475, 0.3222, 0.9633], ["O", 0.0039, 0.6603, 0.6556], ["O", 0.5828, 0.1474, 0.7303], ["O", 0.2078, 0.8802, 0.8662], ["Zn", 0.5203, 0.1649, 0.8292], ["O", 0.8648, 0.3471, 0.6552], ["Zn", 0.843, 0.9954, 0.6243], ["Sc", 0.1753, 0.1594, 0.6379], ["Zn", 0.196, 0.4411, 0.8404], ["O", 0.1401, 0.9977, 0.6643], ["O", 0.84, 0.6714, 0.6127], ["Sc", 0.4796, 0.1637, 0.9428], ["O", 0.8178, 0.2799, 0.7634], ["O", 0.3454, 0.336, 0.6537], ["Sc", 0.943, 0.9716, 0.8031], ["O", 0.1675, 0.4967, 0.6568], ["Zn", 0.4232, 0.9235, 0.7288], ["Zn", 0.2367, 0.214, 0.8356], ["Zn", 0.4705, 0.1779, 0.6993], ["O", 0.8454, 0.4629, 0.9066], ["O", 0.9376, 0.2393, 0.7071], ["Zn", 0.169, 0.6714, 0.6321], ["Zn", 0.1965, 0.2337, 0.9441], ["Sc", 0.2143, 0.9322, 0.8242], ["O", 0.514, 0.509, 0.6116], ["Zn", 0.0143, 0.3902, 0.7761], ["O", 0.9877, 0.5069, 0.9614], ["O", 0.5124, 0.9986, 0.6113], ["O", 0.1773, 0.8435, 0.6135], ["Sc", 0.0017, 0.4406, 0.6878], ["Sc", 0.0116, 0.1863, 0.8956], ["Zn", 0.3379, 0.4908, 0.629], ["Sc", 0.8437, 0.5014, 0.6352], ["O", 0.1701, 0.5913, 0.7081], ["O", 0.4878, 0.0009, 0.9612], ["Sc", 0.5526, 0.4928, 0.7423], ["O", 0.0052, 0.0002, 0.9615], ["O", 0.0063, 0.1682, 0.6542], ["Zn", 0.0639, 0.5852, 0.8231], ["Sc", 0.3333, 0.8341, 0.9379], ["O", 0.3314, 0.188, 0.9626], ["Sc", 0.6753, 0.6707, 0.6369], ["O", 0.4438, 0.3109, 0.768], ["O", 0.9288, 0.9799, 0.7139], ["O", 0.0838, 0.7452, 0.8082], ["O", 0.519, 0.3672, 0.708], ["O", 0.0064, 0.4988, 0.6103], ["Zn", 0.3931, 0.4102, 0.6881], ["Sc", 0.6175, 0.277, 0.7639], ["Zn", 0.9264, 0.2301, 0.8412], ["O", 0.8355, 0.8531, 0.6557], ["Zn", 0.0353, 0.8664, 0.8782], ["O", 0.3417, 0.6625, 0.6111], ["Zn", 0.7965, 0.4652, 0.9436], ["O", 0.1508, 0.0717, 0.8047], ["O", 0.1846, 0.1242, 0.7343], ["Sc", 0.2636, 0.5824, 0.7427], ["O", 0.1714, 0.8376, 0.9617], ["O", 0.3502, 0.8165, 0.6555], ["O", 0.5081, 0.1353, 0.661], ["O", 0.1729, 0.3253, 0.6106], ["O", 0.3897, 0.548, 0.71], ["O", 0.719, 0.4823, 0.7559], ["Zn", 0.8613, 0.8125, 0.7391], ["Sc", 0.0094, 0.8337, 0.6397], ["Zn", 0.509, 0.339, 0.6319], ["O", 0.2947, 0.9745, 0.7808], ["O", 0.3213, 0.6737, 0.9612], ["O", 0.4419, 0.8757, 0.8989], ["O", 0.6822, 0.5098, 0.6565], ["O", 0.979, 0.817, 0.9144], ["O", 0.6853, 0.004, 0.6578], ["O", 0.6704, 0.8261, 0.6098], ["Sc", 0.4431, 0.9254, 0.7873], ["O", 0.8364, 0.6627, 0.959], ["Sc", 0.8649, 0.0344, 0.6797], ["O", 0.8481, 0.4514, 0.7087], ["Zn", 0.8029, 0.901, 0.8567], ["Zn", 0.7176, 0.5076, 0.6949], ["Sc", 0.5101, 0.8319, 0.631], ["Zn", 0.5124, 0.9758, 0.6776], ["Zn", 0.6266, 0.7569, 0.7757], ["O", 0.6165, 0.8243, 0.863], ["Zn", 0.6823, 0.1724, 0.6357], ["O", 0.0181, 0.9989, 0.6114], ["Sc", 0.4031, 0.0552, 0.8828], ["O", 0.3211, 0.9888, 0.7081], ["O", 0.1587, 0.6649, 0.9149], ["O", 0.3165, 0.0009, 0.9204], ["O", 0.6998, 0.6628, 0.717], ["Sc", 0.0356, 0.1742, 0.7377], ["O", 0.8859, 0.2742, 0.8767], ["O", 0.3397, 0.1625, 0.6132], ["O", 0.0903, 0.371, 0.9146], ["O", 0.3561, 0.1376, 0.8462], ["Sc", 0.01, 0.3311, 0.6311], ["O", 0.151, 0.5704, 0.8585]]}, "structure_after_r2scan": {"lattice_angstrom": [[9.567, 5.524, 0.0], [-9.567, 5.524, 0.0], [0.0, 0.0, 48.922]], "sites_fractional": [["Ga", 0.0017, 0.5002, 0.5725], ["Ga", 0.1695, 0.8345, 0.575], ["Ga", 0.0056, 0.999, 0.5734], ["Ga", 0.1691, 0.3311, 0.5726], ["Ga", 0.3342, 0.6644, 0.5731], ["Ga", 0.3353, 0.1652, 0.5749], ["Ga", 0.503, 0.5, 0.5737], ["Ga", 0.6676, 0.8304, 0.5718], ["Ga", 0.5029, 0.0005, 0.5734], ["Ga", 0.6672, 0.3314, 0.5747], ["Ga", 0.8353, 0.6672, 0.5743], ["Ga", 0.8342, 0.1661, 0.5725], ["N", 0.169, 0.6684, 0.5607], ["N", 0.3352, 0.9996, 0.561], ["N", 0.1703, 0.1653, 0.5603], ["N", 0.3357, 0.4988, 0.5603], ["N", 0.501, 0.8326, 0.5601], ["N", 0.501, 0.3318, 0.5612], ["N", 0.6693, 0.6649, 0.56], ["N", 0.8369, 0.9989, 0.5605], ["N", 0.6682, 0.1671, 0.5603], ["N", 0.833, 0.4992, 0.5609], ["N", 0.0025, 0.8314, 0.5607], ["N", 0.0024, 0.3329, 0.56], ["Ga", 0.1672, 0.6676, 0.5207], ["Ga", 0.3333, 1.0, 0.521], ["Ga", 0.1676, 0.1664, 0.5206], ["Ga", 0.3339, 0.5, 0.5205], ["Ga", 0.4999, 0.8334, 0.5204], ["Ga", 0.5, 0.3328, 0.5211], ["Ga", 0.6672, 0.666, 0.5204], ["Ga", 0.8343, 0.0001, 0.5205], ["Ga", 0.6666, 0.1671, 0.5205], ["Ga", 0.8327, 0.4999, 0.5209], ["Ga", 0.0004, 0.8328, 0.5209], ["Ga", 0.0005, 0.3334, 0.5203], ["N", 0.0, 0.5, 0.5073], ["N", 0.1667, 0.8333, 0.5073], ["N", 0.0, 0.0, 0.5073], ["N", 0.1667, 0.3333, 0.5073], ["N", 0.3333, 0.6667, 0.5073], ["N", 0.3333, 0.1667, 0.5073], ["N", 0.5, 0.5, 0.5073], ["N", 0.6667, 0.8333, 0.5073], ["N", 0.5, 0.0, 0.5073], ["N", 0.6667, 0.3333, 0.5073], ["N", 0.8333, 0.6667, 0.5073], ["N", 0.8333, 0.1667, 0.5073], ["Ga", 0.0, 0.5, 0.4673], ["Ga", 0.1667, 0.8333, 0.4673], ["Ga", 0.0, 0.0, 0.4673], ["Ga", 0.1667, 0.3333, 0.4673], ["Ga", 0.3333, 0.6667, 0.4673], ["Ga", 0.3333, 0.1667, 0.4673], ["Ga", 0.5, 0.5, 0.4673], ["Ga", 0.6667, 0.8333, 0.4673], ["Ga", 0.5, 0.0, 0.4673], ["Ga", 0.6667, 0.3333, 0.4673], ["Ga", 0.8333, 0.6667, 0.4673], ["Ga", 0.8333, 0.1667, 0.4673], ["N", 0.1667, 0.6667, 0.4543], ["N", 0.3333, 1.0, 0.4543], ["N", 0.1667, 0.1667, 0.4543], ["N", 0.3333, 0.5, 0.4543], ["N", 0.5, 0.8333, 0.4543], ["N", 0.5, 0.3333, 0.4543], ["N", 0.6667, 0.6667, 0.4543], ["N", 0.8333, 1.0, 0.4543], ["N", 0.6667, 0.1667, 0.4543], ["N", 0.8333, 0.5, 0.4543], ["N", 0.0, 0.8333, 0.4543], ["N", 1.0, 0.3333, 0.4543], ["Ga", 0.1667, 0.6667, 0.4143], ["Ga", 0.3333, 1.0, 0.4143], ["Ga", 0.1667, 0.1667, 0.4143], ["Ga", 0.3333, 0.5, 0.4143], ["Ga", 0.5, 0.8333, 0.4143], ["Ga", 0.5, 0.3333, 0.4143], ["Ga", 0.6667, 0.6667, 0.4143], ["Ga", 0.8333, 1.0, 0.4143], ["Ga", 0.6667, 0.1667, 0.4143], ["Ga", 0.8333, 0.5, 0.4143], ["Ga", 0.0, 0.8333, 0.4143], ["Ga", 1.0, 0.3333, 0.4143], ["N", 0.0, 0.5, 0.4012], ["N", 0.1667, 0.8333, 0.4012], ["N", 0.0, 0.0, 0.4012], ["N", 0.1667, 0.3333, 0.4012], ["N", 0.3333, 0.6667, 0.4012], ["N", 0.3333, 0.1667, 0.4012], ["N", 0.5, 0.5, 0.4012], ["N", 0.6667, 0.8333, 0.4012], ["N", 0.5, 0.0, 0.4012], ["N", 0.6667, 0.3333, 0.4012], ["N", 0.8333, 0.6667, 0.4012], ["N", 0.8333, 0.1667, 0.4012], ["Ga", 0.0, 0.5, 0.3612], ["Ga", 0.1667, 0.8333, 0.3612], ["Ga", 0.0, 0.0, 0.3612], ["Ga", 0.1667, 0.3333, 0.3612], ["Ga", 0.3333, 0.6667, 0.3612], ["Ga", 0.3333, 0.1667, 0.3612], ["Ga", 0.5, 0.5, 0.3612], ["Ga", 0.6667, 0.8333, 0.3612], ["Ga", 0.5, 0.0, 0.3612], ["Ga", 0.6667, 0.3333, 0.3612], ["Ga", 0.8333, 0.6667, 0.3612], ["Ga", 0.8333, 0.1667, 0.3612], ["N", 0.1667, 0.6667, 0.3481], ["N", 0.3333, 1.0, 0.3481], ["N", 0.1667, 0.1667, 0.3481], ["N", 0.3333, 0.5, 0.3481], ["N", 0.5, 0.8333, 0.3481], ["N", 0.5, 0.3333, 0.3481], ["N", 0.6667, 0.6667, 0.3481], ["N", 0.8333, 1.0, 0.3481], ["N", 0.6667, 0.1667, 0.3481], ["N", 0.8333, 0.5, 0.3481], ["N", 0.0, 0.8333, 0.3481], ["N", 1.0, 0.3333, 0.3481], ["H", 0.3333, 1.0, 0.3272], ["H", 0.1667, 0.1667, 0.3272], ["H", 0.3333, 0.5, 0.3272], ["H", 0.5, 0.8333, 0.3272], ["H", 0.6667, 0.6667, 0.3272], ["H", 0.6667, 0.1667, 0.3272], ["H", 0.8333, 0.5, 0.3272], ["H", 0.0, 0.8333, 0.3272], ["H", 1.0, 0.3333, 0.3272], ["Ga", 0.9967, 0.5044, 0.9986], ["Ga", 0.1648, 0.834, 0.9987], ["Ga", 1.0, 0.0003, 0.999], ["Ga", 0.1669, 0.3359, 0.0015], ["Ga", 0.3312, 0.6697, 0.9981], ["Ga", 0.3283, 0.1677, 0.9999], ["Ga", 0.499, 0.5015, 0.0065], ["Ga", 0.6636, 0.8331, 0.9971], ["Ga", 0.4961, 0.9979, 0.9983], ["Ga", 0.6648, 0.3346, 0.0002], ["Ga", 0.8329, 0.6667, 0.9969], ["Ga", 0.8323, 0.1672, 0.0065], ["N", 0.1647, 0.6673, 0.0129], ["N", 0.3321, 0.0021, 0.0127], ["N", 0.1632, 0.1671, 0.0136], ["N", 0.3341, 0.5055, 0.0138], ["N", 0.4998, 0.8342, 0.0121], ["N", 0.4972, 0.3331, 0.0138], ["N", 0.668, 0.6687, 0.0124], ["N", 0.8319, 0.9993, 0.0128], ["N", 0.6633, 0.1655, 0.0129], ["N", 0.83, 0.5011, 0.0129], ["N", 0.9971, 0.8326, 0.0124], ["N", 0.9981, 0.3371, 0.0133], ["Ga", 0.1666, 0.6673, 0.0524], ["Ga", 0.3327, 0.9995, 0.0524], ["Ga", 0.1661, 0.1658, 0.053], ["Ga", 0.3326, 0.5018, 0.0537], ["Ga", 0.4999, 0.8333, 0.052], ["Ga", 0.4993, 0.3318, 0.0538], ["Ga", 0.6695, 0.6689, 0.0529], ["Ga", 0.8334, 0.998, 0.0531], ["Ga", 0.6641, 0.1659, 0.0534], ["Ga", 0.8336, 0.5012, 0.0524], ["Ga", 1.0, 0.8327, 0.0521], ["Ga", 0.001, 0.3359, 0.0536], ["N", 0.0, 0.5, 0.0662], ["N", 0.1667, 0.8333, 0.0662], ["N", 0.0, 0.0, 0.0662], ["N", 0.1667, 0.3333, 0.0662], ["N", 0.3333, 0.6667, 0.0662], ["N", 0.3333, 0.1667, 0.0662], ["N", 0.5, 0.5, 0.0662], ["N", 0.6667, 0.8333, 0.0662], ["N", 0.5, 0.0, 0.0662], ["N", 0.6667, 0.3333, 0.0662], ["N", 0.8333, 0.6667, 0.0662], ["N", 0.8333, 0.1667, 0.0662], ["Ga", 0.0, 0.5, 0.1062], ["Ga", 0.1667, 0.8333, 0.1062], ["Ga", 0.0, 0.0, 0.1062], ["Ga", 0.1667, 0.3333, 0.1062], ["Ga", 0.3333, 0.6667, 0.1062], ["Ga", 0.3333, 0.1667, 0.1062], ["Ga", 0.5, 0.5, 0.1062], ["Ga", 0.6667, 0.8333, 0.1062], ["Ga", 0.5, 0.0, 0.1062], ["Ga", 0.6667, 0.3333, 0.1062], ["Ga", 0.8333, 0.6667, 0.1062], ["Ga", 0.8333, 0.1667, 0.1062], ["N", 0.1667, 0.6667, 0.1193], ["N", 0.3333, 1.0, 0.1193], ["N", 0.1667, 0.1667, 0.1193], ["N", 0.3333, 0.5, 0.1193], ["N", 0.5, 0.8333, 0.1193], ["N", 0.5, 0.3333, 0.1193], ["N", 0.6667, 0.6667, 0.1193], ["N", 0.8333, 1.0, 0.1193], ["N", 0.6667, 0.1667, 0.1193], ["N", 0.8333, 0.5, 0.1193], ["N", 0.0, 0.8333, 0.1193], ["N", 1.0, 0.3333, 0.1193], ["Ga", 0.1667, 0.6667, 0.1593], ["Ga", 0.3333, 1.0, 0.1593], ["Ga", 0.1667, 0.1667, 0.1593], ["Ga", 0.3333, 0.5, 0.1593], ["Ga", 0.5, 0.8333, 0.1593], ["Ga", 0.5, 0.3333, 0.1593], ["Ga", 0.6667, 0.6667, 0.1593], ["Ga", 0.8333, 1.0, 0.1593], ["Ga", 0.6667, 0.1667, 0.1593], ["Ga", 0.8333, 0.5, 0.1593], ["Ga", 0.0, 0.8333, 0.1593], ["Ga", 1.0, 0.3333, 0.1593], ["N", 0.0, 0.5, 0.1723], ["N", 0.1667, 0.8333, 0.1723], ["N", 0.0, 0.0, 0.1723], ["N", 0.1667, 0.3333, 0.1723], ["N", 0.3333, 0.6667, 0.1723], ["N", 0.3333, 0.1667, 0.1723], ["N", 0.5, 0.5, 0.1723], ["N", 0.6667, 0.8333, 0.1723], ["N", 0.5, 0.0, 0.1723], ["N", 0.6667, 0.3333, 0.1723], ["N", 0.8333, 0.6667, 0.1723], ["N", 0.8333, 0.1667, 0.1723], ["Ga", 0.0, 0.5, 0.2124], ["Ga", 0.1667, 0.8333, 0.2124], ["Ga", 0.0, 0.0, 0.2124], ["Ga", 0.1667, 0.3333, 0.2124], ["Ga", 0.3333, 0.6667, 0.2124], ["Ga", 0.3333, 0.1667, 0.2124], ["Ga", 0.5, 0.5, 0.2124], ["Ga", 0.6667, 0.8333, 0.2124], ["Ga", 0.5, 0.0, 0.2124], ["Ga", 0.6667, 0.3333, 0.2124], ["Ga", 0.8333, 0.6667, 0.2124], ["Ga", 0.8333, 0.1667, 0.2124], ["N", 0.1667, 0.6667, 0.2254], ["N", 0.3333, 1.0, 0.2254], ["N", 0.1667, 0.1667, 0.2254], ["N", 0.3333, 0.5, 0.2254], ["N", 0.5, 0.8333, 0.2254], ["N", 0.5, 0.3333, 0.2254], ["N", 0.6667, 0.6667, 0.2254], ["N", 0.8333, 1.0, 0.2254], ["N", 0.6667, 0.1667, 0.2254], ["N", 0.8333, 0.5, 0.2254], ["N", 0.0, 0.8333, 0.2254], ["N", 1.0, 0.3333, 0.2254], ["H", 0.3333, 1.0, 0.2463], ["H", 0.1667, 0.1667, 0.2463], ["H", 0.3333, 0.5, 0.2463], ["H", 0.5, 0.8333, 0.2463], ["H", 0.6667, 0.6667, 0.2463], ["H", 0.6667, 0.1667, 0.2463], ["H", 0.8333, 0.5, 0.2463], ["H", 0.0, 0.8333, 0.2463], ["H", 1.0, 0.3333, 0.2463], ["Zn", 0.5777, 0.7206, 0.699], ["O", 0.0212, 0.7863, 0.7354], ["Zn", 0.0157, 0.6917, 0.9382], ["O", 0.5865, 0.1442, 0.7956], ["O", 0.1649, 0.376, 0.7571], ["Zn", 0.142, 0.9787, 0.9346], ["O", 0.0931, 0.2397, 0.8575], ["O", 0.6861, 0.833, 0.961], ["Sc", 0.7634, 0.1092, 0.7871], ["O", 0.819, 0.9861, 0.907], ["Zn", 0.1382, 0.7764, 0.7675], ["Zn", 0.154, 0.5013, 0.9457], ["O", 0.3363, 0.7834, 0.7565], ["Zn", 0.7777, 0.2496, 0.723], ["Zn", 0.6268, 0.911, 0.8993], ["Zn", 0.9088, 0.5685, 0.7421], ["Zn", 0.5284, 0.918, 0.8493], ["O", 0.9585, 0.9004, 0.844], ["O", 0.6123, 0.9232, 0.7779], ["O", 0.069, 0.5723, 0.7606], ["O", 0.837, 0.1638, 0.6103], ["O", 0.9994, 0.3901, 0.8159], ["Zn", 0.3501, 0.0025, 0.6323], ["Zn", 0.3268, 0.4071, 0.7826], ["O", 0.4921, 0.8363, 0.7036], ["Sc", 0.1255, 0.9586, 0.7083], ["O", 0.9304, 0.1022, 0.7716], ["Zn", 0.2643, 0.1255, 0.7689], ["O", 0.5824, 0.11, 0.8604], ["O", 0.8106, 0.8103, 0.7769], ["Sc", 0.0145, 0.4749, 0.8934], ["O", 0.5049, 0.6732, 0.6583], ["Sc", 0.3167, 0.6541, 0.6809], ["O", 0.1797, 0.3603, 0.9654], ["O", 0.4589, 0.5894, 0.7644], ["Zn", 0.2512, 0.7465, 0.8788], ["Zn", 0.7132, 0.2733, 0.8882], ["O", 0.3786, 0.8879, 0.8262], ["O", 0.822, 0.0485, 0.8226], ["O", 0.6662, 0.3289, 0.6128], ["Sc", 0.8433, 0.8664, 0.938], ["O", 0.3081, 0.4039, 0.8205], ["O", 0.5419, 0.2252, 0.9051], ["O", 0.1345, 0.1284, 0.9116], ["O", 0.6448, 0.321, 0.9633], ["O", 0.9984, 0.6576, 0.6555], ["O", 0.5765, 0.1472, 0.7304], ["O", 0.2006, 0.8831, 0.8663], ["Zn", 0.5103, 0.157, 0.8286], ["O", 0.8599, 0.3449, 0.6549], ["Zn", 0.8396, 0.9939, 0.6245], ["Sc", 0.1711, 0.1577, 0.6379], ["Zn", 0.1849, 0.4386, 0.8404], ["O", 0.1351, 0.9955, 0.6641], ["O", 0.8359, 0.67, 0.6126], ["Sc", 0.4762, 0.1641, 0.9426], ["O", 0.8121, 0.2804, 0.7631], ["O", 0.3406, 0.3343, 0.6537], ["Sc", 0.9384, 0.9724, 0.8013], ["O", 0.162, 0.4967, 0.6565], ["Zn", 0.4221, 0.9266, 0.729], ["Zn", 0.2305, 0.2156, 0.8351], ["Zn", 0.4632, 0.177, 0.6992], ["O", 0.8396, 0.4643, 0.9065], ["O", 0.9308, 0.2373, 0.7065], ["Zn", 0.164, 0.6688, 0.632], ["Zn", 0.1866, 0.2266, 0.9444], ["Sc", 0.2017, 0.9307, 0.8242], ["O", 0.5107, 0.5071, 0.6115], ["Zn", 0.0085, 0.3898, 0.7759], ["O", 0.985, 0.5059, 0.9613], ["O", 0.5089, 0.9975, 0.6112], ["O", 0.1729, 0.8411, 0.6133], ["Sc", 0.9946, 0.4399, 0.6876], ["Sc", 0.0065, 0.1866, 0.8956], ["Zn", 0.3353, 0.4906, 0.6293], ["Sc", 0.839, 0.4994, 0.6349], ["O", 0.1635, 0.5878, 0.7078], ["O", 0.4848, 0.0002, 0.9609], ["Sc", 0.5453, 0.4916, 0.7422], ["O", 0.0048, 0.0043, 0.9615], ["O", 0.0016, 0.1663, 0.654], ["Zn", 0.0531, 0.5819, 0.8224], ["Sc", 0.3312, 0.8336, 0.9372], ["O", 0.3281, 0.1875, 0.9627], ["Sc", 0.6705, 0.6688, 0.6369], ["O", 0.4384, 0.311, 0.7679], ["O", 0.9252, 0.9795, 0.7134], ["O", 0.0756, 0.7437, 0.8081], ["O", 0.5111, 0.3659, 0.7079], ["O", 0.0011, 0.4967, 0.6101], ["Zn", 0.3866, 0.4108, 0.6879], ["Sc", 0.6123, 0.2773, 0.7639], ["Zn", 0.9173, 0.2263, 0.8412], ["O", 0.831, 0.8524, 0.6553], ["Zn", 0.0257, 0.867, 0.8779], ["O", 0.3382, 0.6614, 0.611], ["Zn", 0.7926, 0.4659, 0.9435], ["O", 0.1459, 0.0737, 0.8041], ["O", 0.1799, 0.1231, 0.7339], ["Sc", 0.2582, 0.5819, 0.7426], ["O", 0.1686, 0.8377, 0.9613], ["O", 0.3462, 0.817, 0.6553], ["O", 0.5031, 0.1358, 0.6607], ["O", 0.1697, 0.3249, 0.6105], ["O", 0.3834, 0.549, 0.7098], ["O", 0.7124, 0.4817, 0.7554], ["Zn", 0.8549, 0.8109, 0.7382], ["Sc", 0.0046, 0.8314, 0.6395], ["Zn", 0.5048, 0.3356, 0.6323], ["O", 0.2867, 0.9722, 0.7811], ["O", 0.3183, 0.6734, 0.961], ["O", 0.4376, 0.8745, 0.8977], ["O", 0.6773, 0.5072, 0.6563], ["O", 0.974, 0.8182, 0.9144], ["O", 0.6797, 0.0026, 0.6576], ["O", 0.6661, 0.8244, 0.6098], ["Sc", 0.4344, 0.9215, 0.7877], ["O", 0.8343, 0.6617, 0.9592], ["Sc", 0.8593, 0.0337, 0.6795], ["O", 0.841, 0.4494, 0.7085], ["Zn", 0.7956, 0.8983, 0.853], ["Zn", 0.7096, 0.5041, 0.6948], ["Sc", 0.5065, 0.8312, 0.6309], ["Zn", 0.5069, 0.9764, 0.6775], ["Zn", 0.6193, 0.7569, 0.7747], ["O", 0.6149, 0.8251, 0.8632], ["Zn", 0.6781, 0.171, 0.6356], ["O", 0.0152, 0.9978, 0.6113], ["Sc", 0.3961, 0.0599, 0.8824], ["O", 0.3162, 0.9872, 0.7078], ["O", 0.1543, 0.6656, 0.9147], ["O", 0.3145, 0.0006, 0.9203], ["O", 0.6924, 0.6608, 0.7166], ["Sc", 0.0314, 0.1744, 0.737], ["O", 0.8799, 0.2737, 0.8767], ["O", 0.3359, 0.1607, 0.6131], ["O", 0.0856, 0.3721, 0.9142], ["O", 0.3488, 0.1382, 0.8456], ["Sc", 0.0064, 0.3298, 0.6311], ["O", 0.1429, 0.5709, 0.8582]]}, "definitions": "The barrier for holes is the channel's valence edge less the insulator's, and that for electrons is the insulator's conduction edge less the channel's. By our own rule, the glass's valence edge passes over one filled level for every 20 anions, which in oxides usually puts it 0.2 to 0.7 eV under the highest, and with nitrogen can put it further. Its conduction edge passes over up to as many empty levels that are spread over fewer than ten atoms.", "run_times": ["r²SCAN and HSE06 on the channel's crystal (4 atoms): 11 s on 16 vCPUs (Intel Xeon).", "melt, quench and vibrations of the glass with PET-MAD, 6 runs (121 atoms): 1,532 to 2,779 s each on 4 vCPUs (AMD EPYC, Intel Xeon).", "r²SCAN relaxation of the glass in the DFT code, 6 runs (121 atoms): 198 to 556 s each on 16 vCPUs (AMD EPYC, Intel Xeon).", "levels of the glass in the DFT code, once with HSE06 and twice with dielectric-dependent PBE0, 6 runs (121 atoms): 420 to 1,261 s each on 16 vCPUs (AMD EPYC, Intel Xeon).", "melt and quench of the insulator on the channel with PET-MAD, 10 runs (309 atoms): 1,055 to 1,613 s each on 16 vCPUs (AMD EPYC, Intel Xeon).", "r²SCAN relaxation of the stack in the DFT code, 10 runs (399 atoms): 296 to 3,161 s each on 16 vCPUs (AMD EPYC, Intel Xeon)."]}